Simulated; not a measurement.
{"formula": "Ca2RhAgN", "space_group": "P4/mmm", "property": "phonon-limited electrical resistivity", "method": {"name": "Harmonic phonons and their coupling to the electrons by linear response in r²SCAN, without spin–orbit coupling, and then the Boltzmann equation, whose result our own script scales to the converged plasma energy", "program": "dft", "known_error": "In our tests it gave 0.35 to 1.6 times the measured resistivities of 37 compounds, and typically 0.85 times."}, "notes": ["The mesh of phonons stands for a supercell 11 Å wide. The electrons' smearing of 0.4 eV, with which the phonons were calculated, can hide a weak charge-density wave. For the sums over the Fermi surface, the phonons and their coupling were interpolated onto a much denser mesh.", "The resistivity that is given without an axis is the inverse of the conductivity's mean over directions, the mean free path is a mean too, and the plasma energy a root mean square.", "In our tests on 20 superconductors, λ in r²SCAN was typically 1.5 times the value inferred from experiment."], "caution": "Some of these results are doubtful; see the notes after them.", "structure": {"cell": {"a": 5.022, "c": 3.793}, "sites": [["Ca", "2e", 0, 0.5, 0.5], ["Rh", "1a", 0, 0, 0], ["Ag", "1c", 0.5, 0.5, 0], ["N", "1b", 0, 0, 0.5]], "relaxed_in": "r²SCAN", "starting_structure": "a calculated one from the Open Quantum Materials Database"}, "values": {"resistivity_300K_microohm_cm": 8.3, "resistivity_by_axis_300K_microohm_cm": {"a": 28, "c": 3.5}, "resistivity_rise_300K_percent_per_K": 0.39, "resistivity_77K_microohm_cm": 1.3, "resistivity_of_8nm_wire_along_best_of_three_axes_300K_microohm_cm": 6.5, "current_weighted_mean_free_path_300K_nm": 18, "drude_lifetime_300K_fs": 27, "electronic_thermal_conductivity_by_wiedemann_franz_300K_W_per_m_K": 88, "plasma_energy_eV": 4.7, "plasma_energy_by_axis_eV": {"a": 2.7, "c": 7.1}, "root_mean_square_fermi_speed_1e6_m_per_s": 0.64, "states_of_both_spins_at_fermi_level_per_eV_per_atom": 0.39, "electron_phonon_coupling_lambda": 0.18, "transport_electron_phonon_coupling": 0.19, "phonon_energy_below_which_half_of_the_transport_coupling_lies_meV": 18, "phonon_energy_below_which_half_of_the_resistivity_at_77K_lies_meV": 7.8}, "ground_state": {"method": "r²SCAN", "program": "dft", "energy_above_hull_meV_per_atom": 10, "magnetic_order": "none"}, "notes_on_the_results": {"notes": ["In μΩ cm, the resistivity is 1207 times the transport coupling, λ_tr, over the square of the plasma energy in eV, times 0.89 for how fully 300 K excites the phonons, and times 0.91 for the rest: the current favours the states that scatter least, and the bands change within kT of the Fermi level. The rise with temperature and the value at 77 K are by Ziman's formula, which at 77 K lay 10 to 80% above the full Boltzmann equation in our tests.", "The wire is a square one along c, the best of three directions at right angles, whose walls scatter every electron diffusely. Wires in other directions may differ: in our two tests on cubic metals, they gave up to 7% more in NiAl, and about twice as much in ReO₃.", "The mean free path isn't scaled to the converged plasma energy, and its convergence with the mesh for the Fermi surface wasn't checked. With an eighth of the points on the mesh for the Fermi surface, the resistivity comes out 2% higher, and changes by up to 2% along single directions, and the wire's differs by 1%. The full mesh's density of states is within 3% of the converged one. The phonons' own mesh wasn't refined. The phonons were calculated directly at none of the wavevectors that would double the primitive cell, so an instability there could be missed."]}, "run_times": {"this_property": ["r²SCAN single point, 2 runs (5 atoms): 5 s (96 k-points) and 11 s (882 k-points) on 4 vCPUs (Intel Xeon).", "r²SCAN relaxation (5 atoms, 384 k-points, 4 steps): 11 s on 4 vCPUs (Intel Xeon).", "r²SCAN DFPT electron–phonon coupling with its ground state, Boltzmann resistivity and Eliashberg equations (5 atoms, 9×9×9 k-mesh, 3×3×3 q-mesh, 22×22×22 fine k- and q-mesh): 4.4 min on 60 vCPUs (Intel Xeon).", "Together these used 4.5 vCPU-hours."]}}